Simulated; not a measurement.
{"formula": "Hf3NiIr2Zn2Al", "space_group": "Amm2", "property": "orbital make-up of the electronic states", "method": {"name": "r²SCAN, with Löwdin's projections of the states", "program": "our DFT code", "known_error": "In our tests on 61 crystals, our DFT code and VASP agreed within 0.05 eV on a centre and 1 point on a share nine times in ten, but another choice of orbitals often changes a share by 10 to 60% of itself, and typically moves a centre by 0.1 eV, or by 0.3 for an early metal's d and 0.7 for a metal's p."}, "notes": ["Our DFT code projects the states on free atoms' orbitals, made orthogonal by Löwdin's method, and our own script averages over energy, so counts and shares are approximate.", "A shell's centre is the mean energy of the middle 80% of its filled states, over all its element's atoms, and its marks are the means around their 10% and 90% points. Its count includes its share of the bonds, so a formally empty shell has one too.", "In our tests against measurement (in arXiv:1505.05245 and arXiv:2007.11150), r²SCAN put the d states of Zn and Cd 1.6 to 3.2 eV too high.", "Energies are from the Fermi level, and states are counted down to −12 eV, or −17 for Hf 5d, Zn 3d and Al 3p. A shell may have gaps between its marks, so its centre is a mean and needn't be a level. Weight in a distant band can pull a mark far out, and the centre too.", "Densities of states are of both spins, and are converged to about 5%, except beside narrow peaks and in dips. Those at the Fermi level are averaged over about 0.1 eV, so beside a steep edge they take in its tail.", "The rest of the states lies in shells that aren't named, such as most elements' outer s, or in no orbital, as between the atoms. Most metals' empty p shells aren't projected on, so their neighbours' counts and shares take in part of that weight.", "These states are calculated without spin–orbit coupling, which would split Hf 5d and Ir 5d."], "values": {"filled_shells": {"Hf 5d": {"electrons_per_atom": 3.2, "centre_eV": -2.82, "lower_mark_eV": -5.8, "upper_mark_eV": -0.4}, "Ni 3d": {"electrons_per_atom": 8.9, "centre_eV": -1.93, "lower_mark_eV": -3.0, "upper_mark_eV": -1.0}, "Ir 5d": {"electrons_per_atom": 8.0, "centre_eV": -3.36, "lower_mark_eV": -4.9, "upper_mark_eV": -1.8}, "Zn 3d": {"electrons_per_atom": 9.9, "centre_eV": -7.23, "lower_mark_eV": -7.4, "upper_mark_eV": -6.8}, "Al 3p": {"electrons_per_atom": 2.5, "centre_eV": -3.39, "lower_mark_eV": -6.8, "upper_mark_eV": -0.5}}, "states_at_the_fermi_level_per_eV_per_atom": 0.53, "mean_states_per_eV_per_atom_in_ranges_from_the_fermi_level": {"−1.5 to 0 eV": 0.58, "−0.3 to 0 eV": 0.56, "0 to 0.3 eV": 0.62, "0 to 1.5 eV": 0.4}, "shares_at_the_fermi_level_percent": {"Hf 5d": 47, "Ir 5d": 14, "Al 3p": 9, "Ni 3d": 9, "the rest": 21}, "states_at_the_fermi_level_per_eV_per_atom_of_its_element": {"Hf 5d": 0.74, "Ni 3d": 0.41, "Ir 5d": 0.33, "Zn 3d": 0.012, "Al 3p": 0.43}}, "structure": {"cell": {"a": 3.246, "b": 12.523, "c": 7.176}, "sites": [["Hf", "2a", 0, 0, 0], ["Hf", "4d", 0, 0.2011, 0.4176], ["Ni", "2a", 0, 0, 0.6077], ["Ir", "4e", 0.5, 0.1633, 0.1168], ["Zn", "4e", 0.5, 0.1291, 0.7388], ["Al", "2b", 0.5, 0, 0.3609]], "relaxed_in": "r²SCAN", "starting_structure": "a calculated one from the Open Quantum Materials Database"}, "ground_state": {"method": "r²SCAN", "program": "our DFT code", "energy_above_hull_meV_per_atom": 38, "magnetic_order": "none"}, "notes_on_the_results": {"notes": ["Within 1.5 eV of the Fermi level the density of states, per eV and atom and averaged over about 0.1 eV, is highest (0.82) at −0.60 eV. Within 1.5 eV of the Fermi level it is lowest (0.21) at +0.70 eV."]}, "run_times": {"this_property": ["Our DFT code, r²SCAN single point with density of states (9 atoms, 396 k-points, 2,420-point k-mesh for the density of states): 51 s on 16 vCPUs (AMD EPYC)."]}}